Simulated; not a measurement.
{"formula": "Sr2Pt3O8", "space_group": "C2/m", "property": "electronic permittivity and Born charges", "method": {"name": "HSE06 perturbation theory, with the ions held, on the structure from r²SCAN", "program": "dft", "known_error": "In our tests of HSE06 on 19 crystals without moments, the electronic permittivity was typically 2% from the measured one, and at worst 35% too low."}, "notes": ["The indices and the reflectance, at normal incidence, hold well below the gap and above the vibrations, and the polarisability is by Clausius and Mossotti's relation. A single permittivity is a mean over directions, and the single index and the reflectance follow from the mean electronic permittivity. The principal indices are listed lowest first, and the birefringence is their spread.", "Tensors have x along a and y in the plane of a and b, and a Born tensor is that of the atom at its site's listed position, with a row for each direction of the field. An element's sites are numbered in the structure's order.", "The structure's stability wasn't tested in HSE06.", "The values leave out spin–orbit coupling.", "The remaining notes are on the crystal's structure and ground state.", "In our tests on compounds of Rh, Ir, Pd, Pt or Au with oxygen or a halogen, the gap in r²SCAN was typically 30 to 50% narrower than HSE06's, which may itself be too wide."], "caution": "Some of these results are doubtful; see the notes after them.", "structure": {"cell": {"a": 11.575, "b": 6.306, "c": 5.37, "beta": 110.24}, "sites": [["Sr", "4i", 0.2802, 0, 0.8361], ["Pt", "2a", 0, 0, 0], ["Pt", "4h", 0, 0.2529, 0.5], ["O", "4i", 0.091, 0, 0.4016], ["O", "4i", 0.4031, 0, 0.5545], ["O", "8j", 0.1007, 0.2217, 0.8909]], "relaxed_in": "r²SCAN", "starting_structure": "a calculated one from the Alexandria database"}, "values": {"electronic_permittivity": 4.66, "refractive_index": 2.16, "principal_refractive_indices": [1.846, 2.284, 2.315], "birefringence": 0.469, "reflectance_below_the_gap": 0.135, "electronic_polarisability_Å3_per_formula_unit": 24.1, "electronic_permittivity_tensor": [[3.6, 0, -0.56], [0, 5.36, 0], [-0.56, 0, 5.02]], "born_charges_e": [{"site": "Sr", "mean": 2.69, "tensor": [[3.32, 0, 0.36], [0, 2.31, 0], [0.47, 0, 2.43]]}, {"site": "Pt1", "mean": 3.02, "tensor": [[2.33, 0, -1.78], [0, 2.61, 0], [-2.2, 0, 4.13]]}, {"site": "Pt2", "mean": 3.11, "tensor": [[1.04, 0, -0.45], [0, 4.74, 0], [-0.21, 0, 3.54]]}, {"site": "O1", "mean": -1.99, "tensor": [[-1.05, 0, 0.36], [0, -2.69, 0], [0.12, 0, -2.24]]}, {"site": "O2", "mean": -1.63, "tensor": [[-1.46, 0, 0.44], [0, -2.61, 0], [0.52, 0, -0.82]]}, {"site": "O3", "mean": -1.85, "tensor": [[-1.52, -0.63, 0.09], [-0.72, -1.53, 0.08], [0.1, 0.4, -2.49]]}]}, "ground_state": {"method": "r²SCAN", "program": "dft", "energy_above_hull_meV_per_atom": 0, "magnetic_order": "none"}, "notes_on_the_results": {"notes": ["Where the gap without exact exchange is narrow or closed, as it is here, HSE06's electronic permittivity can be far off."]}, "run_times": {"this_property": ["HSE06 single point (13 atoms, 30 k-points): 9 s on 16 vCPUs (Intel Xeon).", "HSE06 DFPT permittivity and Born charges with their ground state (13 atoms, 30 k-points, further k-points of its own for the field's response): 48 s on 16 vCPUs (Intel Xeon).", "Together these used 15 vCPU-minutes."]}}